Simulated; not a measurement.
{"formula": "BaSr2Te3", "space_group": "P-3m1", "property": "Seebeck coefficient against doping and temperature", "of": {"carriers": "electrons"}, "method": {"name": "Boltzmann equation at a constant relaxation time, on HSE06's bands with spin–orbit coupling, as our own script fitted them to its levels and r²SCAN's", "program": "The DFT code and BoltzTraP2 26.3.1", "known_error": "In our only tests with gaps over 1 eV in r²SCAN, on three oxides and TiCoSb, whose gaps reach 2.2 eV, it fell short of all 14 measured coefficients, typically by a third. Our checks add no k-points between the lines that a note describes, so a value can occasionally be off by several times what they show, above all where many bands cross near an edge, as in a supercell."}, "notes": ["Each mass is that of one parabolic band with as many electrons and the same conductivity or Seebeck coefficient.", "The values without an axis are for grains of all orientations side by side.", "While one sign of carrier conducts, the coefficient depends on how the relaxation time changes with energy, and not on its length. The second set of values has scattering in proportion to the density of states, which in doped crystals missed measurements by more, nearly always falling short, and sometimes had the wrong sign.", "The highest power factor is sought among the dopings of 10¹⁷ to 10²¹ per cm³ that give the coefficient the carriers' own sign, and leave the Fermi level within 0.5 eV of the gap.", "Doping only moves the Fermi level in the static crystal's bands, which is crude at 10²¹ per cm³. Phonon drag and polarons are left out, and whether the crystal can be so doped or so heated isn't calculated.", "The remaining notes are on the crystal's structure and ground state.", "The gap in r²SCAN+rVV10 is typically 20 to 30% too narrow, by our tests.", "With spin–orbit coupling a gap in r²SCAN+rVV10 is usually too narrow, so it needn't be nearer the real one than the gap without."], "structure": {"cell": {"a": 4.794, "c": 11.76}, "sites": [["Ba", "1a", 0, 0, 0], ["Sr", "2d", "1/3", "2/3", 0.3389], ["Te", "1b", 0, 0, 0.5], ["Te", "2d", "1/3", "2/3", 0.8218]], "relaxed_in": "r²SCAN+rVV10", "starting_structure": "a calculated one from the Open Quantum Materials Database"}, "values": {"net_doping_per_cm3": [1e+18, 1e+19, 1e+20, 1e+21], "seebeck_coefficient_microvolt_per_K": {"300 K": [-481, -286, -114, -28], "600 K": [-571, -374, -186, -54], "900 K": [-624, -426, -233, -78]}, "seebeck_coefficient_with_scattering_by_density_of_states_microvolt_per_K": {"300 K": [-436, -243, -82, -15], "600 K": [-524, -327, -144, -30], "900 K": [-575, -377, -187, -47]}, "seebeck_coefficient_by_axis_microvolt_per_K": {"a": {"300 K": [-481, -286, -114, -29], "600 K": [-571, -374, -186, -58], "900 K": [-625, -428, -235, -84]}, "c": {"300 K": [-481, -285, -113, -26], "600 K": [-570, -372, -184, -47], "900 K": [-620, -422, -229, -65]}}, "conductivity_over_relaxation_time_1e18_per_ohm_m_s": {"300 K": [0.078, 0.77, 7.6, 66], "600 K": [0.075, 0.75, 7.4, 65], "900 K": [0.072, 0.72, 7.1, 63]}, "conductivity_over_relaxation_time_by_axis_1e18_per_ohm_m_s": {"a": {"300 K": [0.078, 0.78, 7.6, 67], "600 K": [0.076, 0.76, 7.4, 67], "900 K": [0.073, 0.73, 7.2, 66]}, "c": {"300 K": [0.077, 0.77, 7.5, 63], "600 K": [0.074, 0.74, 7.2, 61], "900 K": [0.071, 0.7, 6.9, 58]}}, "undoped_seebeck_coefficient_microvolt_per_K": {"900 K": -319}, "undoped_seebeck_coefficient_with_scattering_by_density_of_states_microvolt_per_K": {"900 K": -235}, "undoped_seebeck_coefficient_by_axis_microvolt_per_K": {"a": {"900 K": -326}, "c": {"900 K": -306}}, "undoped_conductivity_over_relaxation_time_1e18_per_ohm_m_s": {"900 K": 2.4e-05}, "undoped_conductivity_over_relaxation_time_by_axis_1e18_per_ohm_m_s": {"a": {"900 K": 2.4e-05}, "c": {"900 K": 2.3e-05}}, "undoped_carriers_of_each_sign_per_cm3": {"900 K": 200000000000000.0}, "fermi_level_above_the_conduction_band_bottom_eV": {"300 K": [-0.08, -0.02, 0.08, 0.37], "600 K": [-0.21, -0.09, 0.05, 0.36], "900 K": [-0.37, -0.19, 0.01, 0.35]}, "conductivity_mass_in_electron_masses": {"300 K": [0.36, 0.36, 0.37, 0.43], "600 K": [0.38, 0.38, 0.38, 0.43], "900 K": [0.39, 0.39, 0.39, 0.45]}, "seebeck_mass_in_electron_masses": {"300 K": [0.91, 0.91, 0.91, 0.94], "600 K": [0.91, 0.91, 0.91, 0.92], "900 K": [0.91, 0.91, 0.92, 0.9]}, "highest_power_factor_over_relaxation_time_1e10_W_per_m_K2_s": {"300 K": 10, "600 K": 27, "900 K": 47}, "doping_at_that_power_factor_per_cm3": {"300 K": 7e+19, "600 K": 2e+20, "900 K": 3e+20}, "seebeck_coefficient_at_that_power_factor_microvolt_per_K": {"300 K": -133, "600 K": -137, "900 K": -142}, "gap_of_these_bands_eV": 2.04}, "ground_state": {"method": "r²SCAN+rVV10", "program": "dft", "energy_above_hull_meV_per_atom": 6, "magnetic_order": "none"}, "notes_on_the_results": {"notes": ["The bands are r²SCAN's, corrected by a fit to HSE06's own levels at 37 k-points. Near the edges the fit misses a point that is left out of it by about 4 meV, on average.", "The bands have a gap of 2.04 eV, against a gap of 1.75 eV in r²SCAN with spin–orbit coupling.", "Within 0.3 eV of their bottom, the conduction bands have minima at M (3 valleys). Valleys with a barrier of under 15 meV between them count as one. Where two bands cross, the interpolation can make the crossing look like a valley.", "The sums count the calculated bands' states within 1.2 eV of the band edges, with BoltzTraP2's limit on the Fermi function's argument (fd._FD_XMAX) set to 60. For the second set, our script finds the mean squared velocity at each energy in bins of 0.005 meV, on up to eight randomly shifted k-meshes.", "BoltzTraP2 interpolated the bands from 500 k-points that symmetry leaves distinct, and misses further points near the edges by about 2 meV. The crystal's lattice planes lie up to 11.8 Å apart, so each k-point near a band edge was put on a line of 12 across the zone, at right angles to those planes. As a check, the sums were repeated with lines of half as many, and with a Fourier series that is smoother from one line to the next, each time with other random shifts. That changes the given tables of Seebeck coefficients and conductivities by 4% or less, with a coefficient's size taken as at least 86 μV/K and at most 500.", "The undoped values hang on the gap, and the coefficient above all on the assumption that electrons and holes have the same relaxation time. At 900 K they hold only for a perfect crystal, since a real one's defects can outnumber so few carriers. At 300 and 600 K so few carriers cross the gap that they aren't given."]}, "run_times": {"this_property": ["r²SCAN single point, 2 runs (6 atoms): 7 s (50 k-points) and 9 s (243 k-points) on 4 vCPUs (AMD EPYC).", "r²SCAN single point with band energies, 2 runs (6 atoms, 50 k-points): 9 s (bands at 52 k-points) and 9 s (bands at 20 k-points) on 4 vCPUs (AMD EPYC).", "r²SCAN+SOC single point with band energies, 3 runs (6 atoms, 50 k-points): from 13 s (bands at 31 k-points) to 23 s (bands at 102 k-points) on 16 vCPUs (AMD EPYC), summing to 57 s.", "r²SCAN+SOC single point with band energies, 2 runs (6 atoms, 50 k-points): 11 s (bands at 7 k-points) and 13 s (bands at 4 k-points) on 4 vCPUs (AMD EPYC).", "Gaussian-process model of a hybrid's correction to the bands, 3 runs: 1 to 2 s each on 4 vCPUs (AMD EPYC), summing to 4 s.", "HSE06+SOC single point with band energies, 2 runs (6 atoms, 36 k-points, light settings): 77 s (bands at 12 k-points) and 1.7 min (bands at 18 k-points) on 16 vCPUs (AMD EPYC).", "r²SCAN+SOC single point with band energies, 2 runs (6 atoms, 50 k-points, bands at 150 k-points): 55 to 67 s each on 16 vCPUs (Intel Xeon).", "BoltzTraP2, band interpolation and Boltzmann transport, 3 runs (6 atoms, 8 bands): from 13 s (401 irreducible k-points) to 15 s (500 irreducible k-points) on 4 vCPUs (AMD EPYC), summing to 42 s.", "BoltzTraP2, band interpolation and search for valleys (6 atoms, 8 bands, 206 irreducible k-points): 2 s on 4 vCPUs (AMD EPYC).", "Together these used 1.7 vCPU-hours."]}}